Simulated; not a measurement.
{"formula": "Ba2MnTe2F2", "space_group": "P-4m2", "property": "magnetocrystalline anisotropy and orbital moments", "method": {"name": "r²SCAN with spin–orbit coupling, in the projected form, by second variation", "program": "dft", "known_error": "On insulators with first-row d³ or high-spin d⁵ ions in our tests, it missed the measured anisotropy by up to 0.35 meV per magnetic atom. On eight of those in the DFT code, second variation missed by up to 0.13 meV, which was half of that crystal's measured value, and gave the wrong sign for one with a tiny anisotropy. r²SCAN has no unique form for spins that can tilt. On 60 random magnets with small cells, in the DFT code but with older PAW data and coarser k-meshes, the spin–orbit part in its multicollinear form, which we trust less, differed from the projected form's by a median of 21%, and had the other sign for 6. In the projected form, second variation came within 10% of self-consistent runs for 56 of the 58 of those that had both."}, "notes": ["In the calculated order, spins are opposed in all of the Mn–Mn pairs at 4.45 Å and in none at 6.29 Å. The real crystal's pattern can be another.", "The anisotropy is for 0 K, and includes the dipolar energy. We haven't tested the orbital moments against measurements.", "The remaining notes are on the crystal's structure and ground state.", "Without a U, the gap in r²SCAN+rVV10 of a compound with moments on an open d shell can be several times too narrow.", "r²SCAN+rVV10 can choose the wrong magnetic order, or give one to a crystal that really has none."], "caution": "Some of these results are doubtful; see the notes after them.", "structure": {"cell": {"a": 4.446, "c": 9.55}, "sites": [["Ba", "2g", 0, 0.5, 0.3496], ["Mn", "1a", 0, 0, 0], ["Te", "2g", 0, 0.5, 0.8341], ["F", "1c", 0.5, 0.5, 0.5], ["F", "1d", 0, 0, 0.5]], "relaxed_in": "r²SCAN+rVV10", "starting_structure": "a calculated one from the Open Quantum Materials Database"}, "values": {"anisotropy_constant_MJ_per_m3": -0.023, "anisotropy_energy_meV_per_magnetic_atom": -0.027, "easy_plane_at_right_angles_to": "c", "direction_is_clear_of_the_known_error": false, "orbital_moments_μB": {"spins along c": {"Mn": 0.031}, "spins along a": {"Mn": 0.03}}}, "ground_state": {"method": "r²SCAN+rVV10", "program": "dft", "energy_above_hull_meV_per_atom": 0, "magnetic_order": "antiferromagnetic"}, "notes_on_the_results": {"notes": ["Spin–orbit coupling is added to the collinear state by second variation. In r²SCAN the spin moments within atomic spheres are Mn ±4.30 μB. Without spin–orbit coupling, and on a rough k-mesh, the gap is about 2.0 eV.", "The spins come out lying in the plane at right angles to c. Along c they cost 0.0275 meV per magnetic atom more, so K = −0.0233 MJ/m³, to within about 0.0002 from the k-points and their smearing. K is less than semilocal functionals usually miss by in an insulator, so which direction is easier isn't settled.", "In meV per magnetic atom, the energy along a less that along c is made of −0.051 from spin–orbit coupling in second variation and +0.023 from the dipolar fields between the atoms (without a sample's shape). Half the change in each element's spin–orbit energy is Ba +0.010, Mn +0.011, Te −0.060, F +0.000. That splits what two elements cause together equally between them, and would add up to the first part if second order were exact.", "Orbital moments are means over a site's atoms, projected on orthogonalised (Löwdin) atomic orbitals, in second variation, and positive where parallel to the atom's spin.", "The dipolar part is summed over the spin density of the run without spin–orbit coupling. It leaves out each atom's field on itself, taking an atom to be all the points that lie nearest to it.", "In its projected form, r²SCAN sees the spin density only along the direction that is being tested, so a tilt of the spins away from that direction has no exchange field.", "The finest k-mesh has 256 points, with a smearing of 0.05 eV. The directions are compared by their free energies at that smearing. The PAW data and the cutoff, of 627 eV, are the defaults of the DFT code."]}, "run_times": {"this_property": ["r²SCAN single point (14 atoms, 32 k-points, spin-polarised): 28 s on 4 vCPUs (Intel Xeon).", "NumPy and SciPy, dipolar sum over the spin density: 16 s on 4 vCPUs (Intel Xeon).", "r²SCAN single point with force-theorem magnetic anisotropy, continued from the converged state, 2 runs (14 atoms, 32 k-points, spin-polarised): 1.9 min and 4.5 min (256-point k-mesh for the non-self-consistent bands) on 4 vCPUs (Intel Xeon).", "Together these used 29 vCPU-minutes."]}}